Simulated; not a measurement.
{"formula": "Mn3Nb(PO4)6", "space_group": "R3", "property": "magnetic moments under pressure", "method": {"name": "r²SCAN+U (U = 1.7 eV on Mn), from cells of slightly less and more volume with the shape and atoms relaxed, at 0 K", "program": "dft", "known_error": "In our tests of r²SCAN on three strongly magnetic metals, the net moment's fall with pressure was within 12% of the measured one in two of them, but three times too small in YFe₂, and in 29 crystals whose d ln m/d ln V was 1 or more, another meta-GGA found no magnetic order in half, and typically differed by a factor of two in the rest."}, "notes": ["The remaining notes are on the crystal's structure and ground state.", "r²SCAN+U can choose the wrong magnetic order, or give one to a crystal that really has none."], "caution": "Some of these results are doubtful; see the notes after them.", "values": {"log_moment_slope_with_log_volume": 0.24, "hydrostatic_bulk_modulus_GPa": 65.9}, "structure": {"cell": {"a": 8.211, "c": 21.699}, "sites": [["Mn", "3a", 0, 0, 0], ["Mn", "3a", 0, 0, 0.2115], ["Mn", "3a", 0, 0, 0.5069], ["Nb", "3a", 0, 0, 0.7205], ["P", "9b", 0.0046, 0.2909, 0.606], ["P", "9b", 0.0137, 0.7289, 0.1104], ["O", "9b", 0.018, 0.821, 0.0489], ["O", "9b", 0.0247, 0.1905, 0.9461], ["O", "9b", 0.0784, 0.2177, 0.2606], ["O", "9b", 0.0825, 0.218, 0.5551], ["O", "9b", 0.1432, 0.4722, 0.3334], ["O", "9b", 0.1497, 0.6887, 0.4374], ["O", "9b", 0.1946, 0.7383, 0.829], ["O", "9b", 0.2107, 0.763, 0.1231]], "relaxed_in": "r²SCAN+U (U = 1.7 eV on Mn)", "starting_structure": "a calculated one from the Alexandria database"}, "ground_state": {"method": "r²SCAN+U", "program": "dft", "energy_above_hull_meV_per_atom": 44, "magnetic_order": "ferrimagnetic", "kind_of_order_is_decided_in_this_method": false}, "notes_on_the_results": {"notes": ["With 2% less and more volume (steps of 0.02 in ln V), and the shape and atoms relaxed, in the same magnetic order, the pressure changes by +1.37 and −1.26 GPa, which is a bulk modulus of 65.9 GPa. Each 1% of volume changes a by 0.32% and c by 0.35%.", "The integral of the spin density's size, which is 0.31 μB per atom, changes by −0.47% when squeezed and by +0.48% when stretched, so d ln m/d ln V is 0.24. The net moment doesn't change.", "Its elastic constants didn't settle whether the structure is mechanically stable, and these results are for it with its symmetry kept.", "The remaining notes are on the crystal's structure and ground state.", "The magnetic order is undecided, since the lowest states are too close to rank with confidence.", "The ground state's Fermi level lies less than 0.1 eV below a gap of about 1.8 eV, with 1 hole between them for every 34 atoms. A functional without exact exchange, or a high symmetry, can spread out a carrier that the real crystal traps.", "The crystal comes out as a metal with its U, which suits insulators: a U favours moments, and an order of charges or orbitals that would open a gap can be missed."]}, "run_times": {"this_property": ["r²SCAN+U relaxation in a fixed cell, 5 runs (34 atoms, 6×6×6 k-mesh, spin-polarised): from 1.9 min (3 steps) to 3.6 min (7 steps) on 16 vCPUs (AMD EPYC), summing to 14 min."]}}